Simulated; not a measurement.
{"formula": "AuBO3", "space_group": "P2_1/c", "property": "band gap", "method": {"name": "HSE06, without phonons or spin–orbit coupling, but for the values that name the coupling", "program": "dft", "known_error": "In our one test on a compound with trivalent Cu, Ag or Au, the mixed-valent AgO, HSE06's gap was a few tenths of an eV narrower than the measured one, though it often overstates other metals' gaps between d levels."}, "notes": ["If this gap lies between the filled and the empty d levels of Au, excitations within that shell can absorb light far below it.", "HSE06's band edges were sought on its k-mesh, at points where the ground state's bands lie at or near their edges, and where its own levels pointed to a narrower gap. So a place that symmetry doesn't fix is usually taken from those bands, and is only rough.", "The change that spin–orbit coupling makes to the gap is from HSE06 made self-consistent with it.", "Coordinates of k are in the reciprocal axes of the conventional cell."], "structure": {"cell": {"a": 7.875, "b": 4.627, "c": 6.95, "beta": 113.85}, "sites": [["Au", "4e", 0.2476, 0.2491, 0.4046], ["B", "4e", 0.2458, 0.7268, 0.1534], ["O", "4e", 0.134, 0.5941, 0.2318], ["O", "4e", 0.2396, 0.0339, 0.1502], ["O", "4e", 0.3599, 0.5978, 0.0774]], "relaxed_in": "r²SCAN+rVV10", "starting_structure": "a calculated one from the Open Quantum Materials Database"}, "values": {"band_gap_eV": 2.69, "gap_type": "indirect", "valence_top_at": "near k = (0.52, 0.43, −0.33)", "conduction_bottom_at": "near k = (0.5, 0.46, 0)", "least_direct_gap_eV": 2.87, "least_direct_gap_at": "zone-boundary point k = (0, 0.5, 0)", "band_gap_with_spin_orbit_eV": 2.75, "least_direct_gap_with_spin_orbit_eV": 2.82}, "ground_state": {"method": "r²SCAN+rVV10", "program": "dft", "energy_above_hull_meV_per_atom": 87, "band_gap_eV": 1.48, "band_gap_with_spin_orbit_eV": 1.49, "magnetic_order": "none"}, "notes_on_the_results": {"notes": ["In hindsight, the test on AgO probably shows no error of HSE06's."]}, "run_times": {"this_property": ["HSE06 single point with band energies, 2 runs (20 atoms): 13 s (18 k-points, bands at 3 k-points) and 35 s (72 k-points, bands at 7 k-points) on 16 vCPUs (AMD EPYC).", "HSE06+SOC single point with band energies (20 atoms, 18 k-points, bands at 3 k-points): 89 s on 16 vCPUs (AMD EPYC).", "Together these used 37 vCPU-minutes."]}}